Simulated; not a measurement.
{"series": "Hf0.5Zr0.5O2 with 2 Al on cation sites, 1 X on cation sites and 1 anion vacancy, in a cell of 32 formula units, stress-free", "what_changes": "the element X", "about": "These values are gathered from the members' own records, and the series may have further members that aren't given here. A pair of members is compared in the methods that have both. The methods disagree on it if two put it in opposite orders, each by more than any stated margin, and it's otherwise too close to tell if one is within that margin. Signs are counted likewise. A percentage is null where the mean size is within the margin. Agreement between methods doesn't show that they're right.", "quantities": [{"quantity": "the monoclinic (P2₁/c) phase's energy over the polar phase's, in meV per formula unit", "methods_and_checks": ["DFT, from structures that the learned potential PET-MAD proposed. Each semilocal functional has its own relaxations, and any other method is a single point on those of r²SCAN+rVV10. The nearest checks against measurements follow, for r²SCAN+rVV10. The tetragonal phase's energy over the monoclinic's at 0 K, against the heats of that change in hot HfO2 and ZrO2: 28% too high on 2 values (mark 30%); the change is 98% off. This missed our marks. Whether the dopants with which one lab found a high remanent polarisation (Y, La, Sr, Ba, Nd, Sm and Er) favour polar over monoclinic HfO2, at 6.25%, more than those with a low one (Al, Ga, In, Mg, Co and Ni): 42 of 42 pairs go the right way. This met our marks. The order within either group wasn't tested. Which way HfO2's phases move with more Y, Sr, Ba, Mg or Ce, against experiment: 5 of 6 go the right way. This met our marks. The wrong one is Mg's."], "members": [{"member": "Si", "note": "Its own record lists a doubt. The cell that is listed as the polar phase is strongly distorted, and lies 25% of the way to the tetragonal phase.", "r²SCAN": -43.4, "PBEsol": -39.4, "LDA": -23.3, "HSE06": -56.5}, {"member": "Ge", "r²SCAN+rVV10": -23.6, "r²SCAN": -38.7, "PBEsol": -40.7, "LDA": -27.9, "HSE06": -50.9}, {"member": "Ce", "r²SCAN+rVV10": -28.3, "r²SCAN": -43.8, "PBEsol": -46.3, "LDA": -34.5, "HSE06": -58.1}, {"member": "Ti", "r²SCAN+rVV10": -29.3, "r²SCAN": -46.0, "PBEsol": -46.2, "LDA": -33.2, "HSE06": -58.8}]}, {"quantity": "the tetragonal (P4₂/nmc) phase's energy over the polar phase's, in meV per formula unit", "methods_and_checks": ["DFT, from structures that the learned potential PET-MAD proposed. Each semilocal functional has its own relaxations, and any other method is a single point on those of r²SCAN+rVV10. The nearest checks against measurements follow, for r²SCAN+rVV10. The tetragonal phase's energy over the monoclinic's at 0 K, against the heats of that change in hot HfO2 and ZrO2: 28% too high on 2 values (mark 30%); the change is 98% off. This missed our marks. Whether the dopants with which one lab found a high remanent polarisation (Y, La, Sr, Ba, Nd, Sm and Er) favour polar over monoclinic HfO2, at 6.25%, more than those with a low one (Al, Ga, In, Mg, Co and Ni): 42 of 42 pairs go the right way. This met our marks. The order within either group wasn't tested. Which way HfO2's phases move with more Y, Sr, Ba, Mg or Ce, against experiment: 5 of 6 go the right way. This met our marks. The wrong one is Mg's."], "members": [{"member": "Si", "note": "Its own record lists a doubt. The cell that is listed as the polar phase is strongly distorted, and lies 25% of the way to the tetragonal phase. The cell that is listed as tetragonal is so only on average. It has distorted with the cell's own period, and only 39% of the Hf and Zr that could have eight bonds keep them. An undistorted tetragonal phase would lie higher.", "r²SCAN": -39.2, "PBEsol": -31.2, "LDA": -33.4, "HSE06": -40.9}, {"member": "Ge", "note": "Its own record lists a doubt. The cell that is listed as tetragonal is so only on average. It has distorted with the cell's own period, and only 47% of the Hf and Zr that could have eight bonds keep them. An undistorted tetragonal phase would lie higher.", "r²SCAN": -19.6, "PBEsol": -16.8, "LDA": -22.0, "HSE06": -22.5}, {"member": "Ce", "note": "Its own record lists a doubt. The cell that is listed as tetragonal is so only on average. It has distorted with the cell's own period, and only 55% of the Hf and Zr that could have eight bonds keep them. An undistorted tetragonal phase would lie higher.", "r²SCAN+rVV10": -16.7, "r²SCAN": -18.6, "PBEsol": -14.8, "LDA": -20.8, "HSE06": -24.1}, {"member": "Ti", "note": "Its own record lists a doubt. The cell that is listed as tetragonal is so only on average. It has distorted with the cell's own period, and only 47% of the Hf and Zr that could have eight bonds keep them. An undistorted tetragonal phase would lie higher.", "r²SCAN+rVV10": -11.0, "r²SCAN": -11.6, "PBEsol": -8.5, "LDA": -13.2, "HSE06": -14.4}]}, {"quantity": "the polar phase's gap, in eV", "methods_and_checks": ["DFT, from structures that the learned potential PET-MAD proposed. Each semilocal functional has its own relaxations, and any other method is a single point on those of r²SCAN+rVV10. The gap counts a defect's level. The nearest checks against measurements follow. The HSE06 gap, against a film of Hf0.5Zr0.5O2: 6% too high on 1 value (mark 10%). This met our marks."], "members": [{"member": "Si", "note": "Its own record lists a doubt. The cell that is listed as the polar phase is strongly distorted, and lies 25% of the way to the tetragonal phase.", "r²SCAN+rVV10": 4.07, "r²SCAN": 4.09, "PBEsol": 3.63, "LDA": 3.63, "HSE06": 5.2}, {"member": "Ge", "r²SCAN+rVV10": 4.07, "r²SCAN": 4.1, "PBEsol": 3.62, "LDA": 3.62, "HSE06": 5.2}, {"member": "Ce", "r²SCAN+rVV10": 1.98, "r²SCAN": 1.96, "PBEsol": 1.75, "LDA": 1.77, "HSE06": 3.48}, {"member": "Ti", "r²SCAN+rVV10": 3.71, "r²SCAN": 3.7, "PBEsol": 3.3, "LDA": 3.31, "HSE06": 5.0}], "agreement": {"margin": 0.03, "all methods": {"on_each_member's_sign": {"agree": 4, "disagree": 0}, "on_each_pair's_order": {"agree": 5, "disagree": 0, "too_close_to_tell": 1}}, "r²SCAN against r²SCAN+rVV10": {"on_each_member's_sign": {"agree": 4, "disagree": 0}, "on_each_pair's_order": {"agree": 5, "disagree": 0, "too_close_to_tell": 1}, "mean_difference": 0.005, "mean_absolute_difference_as_percent_of_the_mean_size": 0.6, "mean_absolute_difference_in_changes_between_members_as_percent_of_their_mean_size": 2.7}, "PBEsol against r²SCAN+rVV10": {"on_each_member's_sign": {"agree": 4, "disagree": 0}, "on_each_pair's_order": {"agree": 5, "disagree": 0, "too_close_to_tell": 1}, "mean_difference": -0.383, "mean_absolute_difference_as_percent_of_the_mean_size": 11.1, "mean_absolute_difference_in_changes_between_members_as_percent_of_their_mean_size": 10.4}, "LDA against r²SCAN+rVV10": {"on_each_member's_sign": {"agree": 4, "disagree": 0}, "on_each_pair's_order": {"agree": 5, "disagree": 0, "too_close_to_tell": 1}, "mean_difference": -0.375, "mean_absolute_difference_as_percent_of_the_mean_size": 10.8, "mean_absolute_difference_in_changes_between_members_as_percent_of_their_mean_size": 11.5}, "HSE06 against r²SCAN+rVV10": {"on_each_member's_sign": {"agree": 4, "disagree": 0}, "on_each_pair's_order": {"agree": 5, "disagree": 0, "too_close_to_tell": 1}, "mean_difference": 1.26, "mean_absolute_difference_as_percent_of_the_mean_size": 36.5, "mean_absolute_difference_in_changes_between_members_as_percent_of_their_mean_size": 19.2}}}, {"quantity": "the barrier to uniform reversal by the tetragonal structure, in meV per formula unit", "methods_and_checks": ["DFT, from structures that the learned potential PET-MAD proposed. Each semilocal functional has its own relaxations, and any other method is a single point on those of r²SCAN+rVV10. A barrier is its top over the starting state, so it leaves out the larger climb from any lower structure on the way. Barriers have no measured values. The nearest checks against measurements follow, for r²SCAN+rVV10. The steepest slope of a uniform reversal's energy against its polarisation, on the route where it's least, against the coercive fields along c of (111) HfO2 films with Ce, Y or Zr: 7.7 times as large on 5 values (mark 50%). This missed our marks. Films switch by nuclei and moving walls."], "members": [{"member": "Si", "note": "No value, as the reversed state relaxed to a structure nearer to the tetragonal phase."}, {"member": "Ge", "r²SCAN+rVV10": 54.1, "r²SCAN": 51.9, "PBEsol": 52.3, "LDA": 54.2, "HSE06": 50.5}, {"member": "Ce", "r²SCAN+rVV10": 34.9, "r²SCAN": 29.7, "PBEsol": 33.4, "LDA": 39.8, "HSE06": 26.9}, {"member": "Ti", "r²SCAN+rVV10": 55.5, "r²SCAN": 53.1, "PBEsol": 54.5, "LDA": 55.6, "HSE06": 53.1}], "agreement": {"margin": 2.0, "all methods": {"on_each_member's_sign": {"agree": 3, "disagree": 0}, "on_each_pair's_order": {"agree": 2, "disagree": 0, "too_close_to_tell": 1}}, "r²SCAN against r²SCAN+rVV10": {"on_each_member's_sign": {"agree": 3, "disagree": 0}, "on_each_pair's_order": {"agree": 2, "disagree": 0, "too_close_to_tell": 1}, "mean_difference": -3.27, "mean_absolute_difference_as_percent_of_the_mean_size": 6.8, "mean_absolute_difference_in_changes_between_members_as_percent_of_their_mean_size": 14.6}, "PBEsol against r²SCAN+rVV10": {"on_each_member's_sign": {"agree": 3, "disagree": 0}, "on_each_pair's_order": {"agree": 2, "disagree": 0, "too_close_to_tell": 1}, "mean_difference": -1.43, "mean_absolute_difference_as_percent_of_the_mean_size": 3.0, "mean_absolute_difference_in_changes_between_members_as_percent_of_their_mean_size": 3.9}, "LDA against r²SCAN+rVV10": {"on_each_member's_sign": {"agree": 3, "disagree": 0}, "on_each_pair's_order": {"agree": 2, "disagree": 0, "too_close_to_tell": 1}, "mean_difference": 1.7, "mean_absolute_difference_as_percent_of_the_mean_size": 3.5, "mean_absolute_difference_in_changes_between_members_as_percent_of_their_mean_size": 23.3}, "HSE06 against r²SCAN+rVV10": {"on_each_member's_sign": {"agree": 3, "disagree": 0}, "on_each_pair's_order": {"agree": 2, "disagree": 0, "too_close_to_tell": 1}, "mean_difference": -4.67, "mean_absolute_difference_as_percent_of_the_mean_size": 9.7, "mean_absolute_difference_in_changes_between_members_as_percent_of_their_mean_size": 27.2}}}, {"quantity": "the barrier to uniform reversal across the cation planes, in meV per formula unit", "methods_and_checks": ["DFT, from structures that the learned potential PET-MAD proposed. Each semilocal functional has its own relaxations, and any other method is a single point on those of r²SCAN+rVV10. A barrier is its top over the starting state, so it leaves out the larger climb from any lower structure on the way. Barriers have no measured values. The nearest checks against measurements follow, for r²SCAN+rVV10. The steepest slope of a uniform reversal's energy against its polarisation, on the route where it's least, against the coercive fields along c of (111) HfO2 films with Ce, Y or Zr: 7.7 times as large on 5 values (mark 50%). This missed our marks. Films switch by nuclei and moving walls."], "members": [{"member": "Si", "note": "Its own record lists a doubt. The cell that is listed as the polar phase is strongly distorted, and lies 25% of the way to the tetragonal phase.", "r²SCAN": 165.2, "PBEsol": 151.8, "LDA": 151.4, "HSE06": 177.4}, {"member": "Ge", "r²SCAN+rVV10": 163.1, "r²SCAN": 176.8, "PBEsol": 157.2, "LDA": 152.6, "HSE06": 193.1}, {"member": "Ce", "r²SCAN+rVV10": 146.5, "r²SCAN": 161.9, "PBEsol": 145.8, "LDA": 137.6, "HSE06": 178.4}, {"member": "Ti", "r²SCAN+rVV10": 140.0, "r²SCAN": 153.7, "PBEsol": 138.1, "LDA": 132.6, "HSE06": 169.7}]}, {"quantity": "the barrier on the lowest free path found, in meV per formula unit", "methods_and_checks": ["DFT, from structures that the learned potential PET-MAD proposed. Each semilocal functional has its own relaxations, and any other method is a single point on those of r²SCAN+rVV10. A barrier is its top over the starting state, so it leaves out the larger climb from any lower structure on the way. On a free path the rows of atoms needn't reverse in step, so its barrier depends on the cell's size. The main method is r²SCAN+rVV10. The other methods have only the saddle that is highest in the main one. Barriers have no measured values. The nearest checks against measurements follow, for r²SCAN+rVV10. The steepest slope of a uniform reversal's energy against its polarisation, on the route where it's least, against the coercive fields along c of (111) HfO2 films with Ce, Y or Zr: 7.7 times as large on 5 values (mark 50%). This missed our marks. Films switch by nuclei and moving walls."], "members": [{"member": "Si", "note": "Not every route had a reversed state to search towards. Its own record lists a doubt. The cell that is listed as the polar phase is strongly distorted, and lies 25% of the way to the tetragonal phase.", "r²SCAN": 16.6, "PBEsol": 20.9, "LDA": 22.9, "HSE06": 16.5}, {"member": "Ge", "r²SCAN+rVV10": 21.0, "r²SCAN": 18.5, "PBEsol": 22.3, "LDA": 24.0, "HSE06": 18.6}, {"member": "Ce", "r²SCAN+rVV10": 26.6, "r²SCAN": 23.4, "PBEsol": 24.3, "LDA": 25.0, "HSE06": 19.3}, {"member": "Ti", "r²SCAN+rVV10": 24.4, "r²SCAN": 21.9, "PBEsol": 25.6, "LDA": 26.2, "HSE06": 22.1}]}, {"quantity": "the polarisation that reverses by the tetragonal structure, in μC/cm²", "methods_and_checks": ["DFT, from structures that the learned potential PET-MAD proposed. Each semilocal functional has its own relaxations, and any other method is a single point on those of r²SCAN+rVV10. The nearest checks against measurements follow, for r²SCAN+rVV10. The polarisation by the tetragonal route, against spontaneous ones inferred from Y-doped HfO2 films: 12% off on 3 values (mark 20%). This met our marks. That polarisation, against √3 times the remanent one of (111) HfO2 films with Ce, Y or Zr: 2.1 times as large on 5 values (mark 20%); the changes are 46% off; 2 of 2 go the right way. This missed our marks. A remanent value counts only the part of a film that is polar and switches."], "members": [{"member": "Si", "note": "No value, as the reversed state relaxed to a structure nearer to the tetragonal phase."}, {"member": "Ge", "r²SCAN+rVV10": 38.3, "r²SCAN": 35.8, "PBEsol": 40.7, "LDA": 43.0}, {"member": "Ce", "r²SCAN+rVV10": 45.6, "r²SCAN": 43.5, "PBEsol": 46.3, "LDA": 48.7}, {"member": "Ti", "r²SCAN+rVV10": 42.6, "r²SCAN": 39.5, "PBEsol": 44.5, "LDA": 47.6}], "agreement": {"margin": 0.3, "all methods": {"on_each_member's_sign": {"agree": 3, "disagree": 0}, "on_each_pair's_order": {"agree": 3, "disagree": 0}}, "r²SCAN against r²SCAN+rVV10": {"on_each_member's_sign": {"agree": 3, "disagree": 0}, "on_each_pair's_order": {"agree": 3, "disagree": 0}, "mean_difference": -2.57, "mean_absolute_difference_as_percent_of_the_mean_size": 6.1, "mean_absolute_difference_in_changes_between_members_as_percent_of_their_mean_size": 13.7}, "PBEsol against r²SCAN+rVV10": {"on_each_member's_sign": {"agree": 3, "disagree": 0}, "on_each_pair's_order": {"agree": 3, "disagree": 0}, "mean_difference": 1.67, "mean_absolute_difference_as_percent_of_the_mean_size": 4.0, "mean_absolute_difference_in_changes_between_members_as_percent_of_their_mean_size": 23.3}, "LDA against r²SCAN+rVV10": {"on_each_member's_sign": {"agree": 3, "disagree": 0}, "on_each_pair's_order": {"agree": 3, "disagree": 0}, "mean_difference": 4.27, "mean_absolute_difference_as_percent_of_the_mean_size": 10.1, "mean_absolute_difference_in_changes_between_members_as_percent_of_their_mean_size": 26.0}}}, {"quantity": "the polarisation that reverses across the cation planes, in μC/cm²", "methods_and_checks": ["DFT, from structures that the learned potential PET-MAD proposed. Each semilocal functional has its own relaxations, and any other method is a single point on those of r²SCAN+rVV10. The nearest checks against measurements follow, for r²SCAN+rVV10. The polarisation by the tetragonal route, against spontaneous ones inferred from Y-doped HfO2 films: 12% off on 3 values (mark 20%). This met our marks. That polarisation, against √3 times the remanent one of (111) HfO2 films with Ce, Y or Zr: 2.1 times as large on 5 values (mark 20%); the changes are 46% off; 2 of 2 go the right way. This missed our marks. A remanent value counts only the part of a film that is polar and switches."], "members": [{"member": "Si", "note": "Its own record lists a doubt. The cell that is listed as the polar phase is strongly distorted, and lies 25% of the way to the tetragonal phase.", "r²SCAN": 83.3, "PBEsol": 80.7, "LDA": 79.8}, {"member": "Ge", "r²SCAN+rVV10": 79.3, "r²SCAN": 80.8, "PBEsol": 77.2, "LDA": 76.9}, {"member": "Ce", "r²SCAN+rVV10": 74.3, "r²SCAN": 76.0, "PBEsol": 74.4, "LDA": 74.2}, {"member": "Ti", "r²SCAN+rVV10": 75.2, "r²SCAN": 76.8, "PBEsol": 73.5, "LDA": 73.2}]}]}